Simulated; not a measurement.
{"formula": "C8H12O2", "space_group": "P2_1", "property": "band gap under pressure", "method": {"name": "r²SCAN+rVV10, from cells of slightly less and more volume with the shape and atoms relaxed, at 0 K", "program": "dft", "known_error": "In our tests of r²SCAN on nine mostly stiff crystals without moments, the gap's dE/d ln V was on average 1.0 eV from the measured one and its dE/dP 7 meV per GPa, though a soft crystal's error per GPa can be many times that."}, "notes": ["Its molecules, chains or layers are only weakly bound to one another, so the modulus, and any slope per GPa, is rough.", "The remaining notes are on the crystal's structure and ground state.", "In a crystal of molecules, the gap in r²SCAN+rVV10 was typically 35 to 45% narrower than by G₀W₀ in our tests."], "caution": "Some of these results are doubtful; see the notes after them.", "values": {"gap_slope_with_pressure_meV_per_GPa": -35.2, "gap_slope_with_log_volume_eV": 0.42, "least_direct_gap_slope_with_log_volume_eV": 0.43, "hydrostatic_bulk_modulus_GPa": 12.0}, "structure": {"cell": {"a": 7.528, "b": 6.239, "c": 7.671, "beta": 102.39}, "sites": [["C", "2a", 0.0179, 0, 0.2173], ["C", "2a", 0.0919, 0.0714, 0.7524], ["C", "2a", 0.0941, 0.6368, 0.355], ["C", "2a", 0.1407, 0.8627, 0.311], ["C", "2a", 0.1772, 0.4483, 0.8481], ["C", "2a", 0.2366, 0.2448, 0.7644], ["C", "2a", 0.321, 0.9472, 0.3834], ["C", "2a", 0.4181, 0.1646, 0.8715], ["H", "2a", 0.0646, 0.1604, 0.1936], ["H", "2a", 0.0766, 0.0304, 0.8875], ["H", "2a", 0.0945, 0.6287, 0.4984], ["H", "2a", 0.1359, 0.9255, 0.6947], ["H", "2a", 0.2036, 0.4329, 0.9947], ["H", "2a", 0.2509, 0.2838, 0.6285], ["H", "2a", 0.2603, 0.586, 0.8259], ["H", "2a", 0.3377, 0.4969, 0.3981], ["H", "2a", 0.349, 0.1082, 0.336], ["H", "2a", 0.4065, 0.1285, 1.0083], ["H", "2a", 0.4617, 0.0195, 0.8131], ["H", "2a", 0.5255, 0.284, 0.8791], ["O", "2a", 0.221, 0.4858, 0.3138], ["O", "2a", 0.4368, 0.8539, 0.4946]], "relaxed_in": "r²SCAN+rVV10", "starting_structure": "a measured one from the Crystallography Open Database"}, "ground_state": {"method": "r²SCAN+rVV10", "program": "dft", "energy_above_hull_meV_per_atom": 155, "band_gap_eV": 3.39, "magnetic_order": "none"}, "notes_on_the_results": {"notes": ["With 2% less and more volume (steps of 0.02 in ln V), and the shape and atoms relaxed, the pressure changes by +0.26 and −0.22 GPa, which is a bulk modulus of 12.0 GPa. Each 1% of volume changes a by 0.32%, b by 0.31% and c by 0.46%, and the angles too.", "The r²SCAN+rVV10 gap changes by −8 meV when squeezed and by +8 meV when stretched, so dE/d ln V is 0.42 eV and dE/dP is −35.2 meV per GPa.", "The least direct gap changes by −8 meV when squeezed and by +9 meV when stretched, so its dE/d ln V is 0.43 eV and its dE/dP is −35.6 meV per GPa.", "A slope of under 1 eV in the volume is within the method's error, so even its sign is unsure.", "The remaining notes are on the crystal's structure and ground state.", "Its volume ends 10% smaller than in the measured structure from which it began. The calculation leaves out thermal and zero-point expansion."]}, "run_times": {"this_property": ["r²SCAN+rVV10 relaxation in a fixed cell, 9 runs (44 atoms, 120 k-points): from 20 s (6 steps) to 95 s (11 steps) on 16 vCPUs, summing to 7.8 min.", "r²SCAN+rVV10 single point with band energies, 3 runs (44 atoms, 24 k-points, bands at 60 k-points): 8 to 18 s each on 16 vCPUs, summing to 43 s.", "Together these used 2.3 vCPU-hours."]}}